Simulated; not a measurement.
{"formula": "Rb3Na2CuP2", "space_group": "P6_3/mmc", "property": "relaxed structure and formation energy", "method": {"name": "r²SCAN+rVV10", "program": "dft"}, "notes": ["A learned potential took the relaxation's first steps, and DFT finished it. No distortion of lower symmetry was looked for, except any that an order of spins or orbitals brings, so the crystal may be unstable against one.", "The hull is built from a list of measured and predicted phases of these elements, in the same method. Most of those were relaxed by a learned potential and then loosely by DFT, which in a few left the potential's cell as it was.", "In our tests the cohesive energies of 22 transition metals missed by 0.4 eV per atom on average, and a compound carries its elements' errors in proportion.", "A label such as Rb1 counts that element's sites, in the structure's order.", "The formation energy is relative to bcc Rb, bcc Na, fcc Cu and black P (measured enthalpies usually start from red P or else from white P, which lies higher).", "Our list of phases has no other structure of this formula, so none was compared."], "caution": "Some of these results are doubtful; see the notes after them.", "structure": {"cell": {"a": 5.338, "c": 18.992}, "sites": [["Rb", "2c", "1/3", "2/3", 0.25], ["Rb", "4f", "1/3", "2/3", 0.0504], ["Na", "4e", 0, 0, 0.1501], ["Cu", "2d", "1/3", "2/3", 0.75], ["P", "4f", "1/3", "2/3", 0.6339]], "relaxed_in": "r²SCAN+rVV10", "before_relaxation": {"source": "a calculated one, made by putting other elements into a structure from the Materials Project or the Crystallography Open Database and relaxing it with the learned potential PET-OMat", "space_group": "P6_3/mmc", "cell": {"a": 5.422, "c": 19.217}, "sites": [["Rb", "2c", "1/3", "2/3", 0.25], ["Rb", "4f", "1/3", "2/3", 0.0524], ["Na", "4e", 0, 0, 0.15], ["Cu", "2d", "1/3", "2/3", 0.75], ["P", "4f", "1/3", "2/3", 0.634]]}}, "values": {"formation_energy_eV_per_atom": -0.389, "energy_above_hull_meV_per_atom": 18, "cohesive_energy_eV_per_atom": 2.39, "band_gap_eV": 0.68, "gap_is_direct": true, "least_direct_gap_eV": 0.68, "density_g_per_cm3": 3.03, "volume_Å3_per_atom": 29.29, "magnetic_order": "none", "dimensions_of_bonding": 3, "is_polar": false, "nearest_neighbours_Å": {"Cu–P": 2.2, "Rb–Cu": 3.08, "Na–P": 3.1, "Rb–P": 3.47}, "neighbours": {"Rb1": "3 Cu at 3.08 Å, 6 Na at 3.62 Å and 2 Rb at 3.79 Å", "Rb2": "4 P (3 at 3.47 and 1 at 3.50 Å), 3 Na at 3.62 Å and 4 Rb (3 at 3.63 and 1 at 3.79 Å) [RbP₄ tetrahedron, angles 101 to 117°]", "Na": "3 P at 3.10 Å, 6 Rb at 3.62 Å and 3 Cu at 3.62 Å", "Cu": "2 P at 2.20 Å (180° apart) and 3 Rb at 3.08 Å", "P": "1 Cu at 2.20 Å, 3 Na at 3.10 Å and 4 Rb (3 at 3.47 and 1 at 3.50 Å) [PCuNa₃Rb₄ cube]"}, "shortest_distances_of_other_pairs_Å": {"Na–Na": 3.8}, "lowest_mixture_of_other_formulas": [{"formula": "Rb2CuP", "space_group": "Cmcm", "share_of_atoms": 0.5, "formation_energy_eV_per_atom": -0.396, "structure_is_by_analogy": true}, {"formula": "Na3P", "space_group": "P6_3/mmc", "share_of_atoms": 0.25, "formation_energy_eV_per_atom": -0.464, "structure_is_from": "the Materials Project"}, {"formula": "Rb2NaP", "space_group": "P6_3/mmc", "share_of_atoms": 0.25, "formation_energy_eV_per_atom": -0.372, "structure_is_from": "Alexandria"}], "energy_above_that_mixture_meV_per_atom": 18}, "notes_on_the_results": {"notes": ["With a gap as narrow as this crystal's, r²SCAN+rVV10 can put the wrong valley lowest, as it does in Ge.", "Through its 3 P, Na shares corners with 6 Na (Na–P–Na 119°). That count leaves out Rb and Cu.", "No moments survive from a start with parallel spins.", "The band gap is direct, at Γ.", "At its size, the gap in r²SCAN+rVV10 is typically 20 to 40% too narrow, by our tests, and can be under half the real one."], "on_the_method": {"known_error": "On compounds with a large volume per atom in our tests, it missed measured formation enthalpies by 0.06 eV per atom and volumes by 1.7% on average. Its competing phases and elements may have used any of our builds. Put on one zero, their energies agreed within 0.13 meV per atom in nine of ten, but about one magnetic run in fifty ended in another state."}}, "run_times": {"relaxation_and_ground_state": ["The learned potential PET-MAD, first guess at the structure, which DFT may not use (16 atoms): 9 s on 4 vCPUs (AMD EPYC).", "r²SCAN+rVV10 single point, 3 runs (16 atoms): from 20 s (96 k-points) to 33 s (50 k-points, spin-polarised) on 4 vCPUs (Intel Xeon), summing to 82 s.", "r²SCAN+rVV10 relaxation (16 atoms, 72 k-points, 5 steps): 13 s on 16 vCPUs (Intel Xeon).", "r²SCAN+rVV10 single point with band energies (16 atoms, 72 k-points, bands at 46 k-points): 20 s on 16 vCPUs (Intel Xeon).", "r²SCAN+rVV10 single point with band energies (16 atoms, 72 k-points, bands at 3 k-points): 20 s on 4 vCPUs (Intel Xeon).", "Together these used 16 vCPU-minutes."]}}